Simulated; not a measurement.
{"step": "MoCp2Cl2* + AlH3* → MoCp2Cl* + AlH3Cl*", "abbreviations": {"Cp": "cyclopentadienyl, C5H5"}, "face": "Mo(110)", "about": "Part of a network of reactions for the thermal atomic layer deposition of Mo on itself. The slab was cut from the crystal at rev-vdW-DF2's lattice (a = 3.149 Å), and is 6.7 Å thick, with its lowest 50% of atoms held. In rev-vdW-DF2's tests of this slab with Cl, CO and an adatom, a finer k-mesh than the energies' moved an energy of adsorption by up to 0.03 eV (1.5%), a wider cell (where the site was the same) by 0.02 eV (0.8%), and more held layers by 0.02 eV (0.9%), where the percentages are of those energies' mean size. ", "method": "Plane-wave PAW DFT in our DFT code. rev-vdW-DF2 made the structures and vibrations, from starts that learned potentials proposed, and r²SCAN+rVV10, optB88-vdW and RPBE are single points on those structures. optB88-vdW is close kin to rev-vdW-DF2, so their agreement shows little, and RPBE has no dispersion, so it binds large fragments too weakly. A star marks what is adsorbed. Each fragment is alone in its cell on a clean face, where a film that grows is crowded and rough. Energies are electronic, with no zero-point energy unless they say so. The slab is Mo100, with its lowest 50 atoms held, in a cell of 1.75 nm² by 27.5 Å, with a dipole correction. Its k-mesh is 2×2 shifted for structures and 3×3 for energies, which are extrapolated from a Gaussian smearing of 0.2 eV. Each energy had a search for lower electronic states. rev-vdW-DF2's also tested for a magnet, and the other methods have spin only where it found one. Reactants and products are each at their lowest found, and apart, from runs that aren't among those timed here. For a metal complex that any cycle doses, a whole silane, H2, O2, O3 and N2O, that is only among the forms in which it lands from the gas.", "search": "The learned potential PET-MAD began 36 scans and 80 guesses with the bonds half made, and refined the lowest.", "known_errors": ["Against 9 binding energies of H, O and small molecules on Ru, Rh and Ir, derived from measurements, the mean absolute error was 0.33 eV (29% of the mean size) in rev-vdW-DF2, 0.49 (43%) in r²SCAN+rVV10, 0.33 (29%) in optB88-vdW and 0.29 (25%) in RPBE. In rev-vdW-DF2, all of them were too strong. RPBE's error is mostly that of NH₃ and two alkanes, which it binds too weakly or not at all. In rev-vdW-DF2, 7 differences between them of over 0.2 eV (0.61 on average) were 25% off, and 100% had the right sign. So rev-vdW-DF2 missed our pass mark (0.2 eV and 25%, with differences under 50% off and 85% right in sign). Trends between faces are barely tested. No measured case had a halogen, a precursor or a large ligand, or was on Mo or a compound.", "In all 26 whole reactions that were checked against tabulated enthalpies (of metal halides, carbonyls and RuO₄), all four methods put the way from the gaseous precursor to the film too far uphill, by a mean 1.6 to 1.9 eV a molecule (47% to 57% of the mean size). Their spread doesn't show this error, and how it's shared among the steps is unknown.", "A random 162 steps were searched again on PET-MAD alone, about three times as hard and from another seed. In rev-vdW-DF2 its top was over 0.1 eV lower (about 14% of a typical barrier) in 24, and that much higher in 11. Only 10 of the lower ones were converged saddles that lead to the products, and those were at most 0.5 eV lower.", "As a test of the program alone, VASP made r²SCAN+rVV10 single points on the same structures for 1099 steps of smaller fragments without spin. Its barriers differed from our DFT code's by a mean 0.004 eV (0.6% of their mean size), and by at most 0.03."], "outcome": "Its barrier is unknown, which doesn't show that the step is slow. The search with the potential found no path from these reactants to these products.", "reaction_energy_eV": {"rev-vdW-DF2": -2.78, "r²SCAN+rVV10": -2.97, "optB88-vdW": -2.59, "RPBE": -2.31, "range": "0.66 eV, 25% of their mean size (0.38 eV without RPBE)", "signs": "agree"}, "notes": ["MoCp2Cl2* is taken as it lands from the gas, with no full bond from its Mo to the slab. A form with one may be much lower, and may be the one in which it lands on another face.", "Whatever has over nine atoms other than H is in a wider cell than the rest. Each energy is taken against its own cell's clean slab."], "doubts": ["Some of these results are doubtful; see the notes after them."], "notes_on_the_results": {"doubts": ["AlH3Cl* is 0.12 eV higher in rev-vdW-DF2 in the lowest pose found with no bond past the usual limit.", "MoCp2Cl* has a ring that lies on the slab, and holds its Mo by only one carbon, so it's well on the way to splitting."]}, "run_times": ["a search for a fragment's poses with the learned potential PET-MAD (123 atoms): 696 s on 16 vCPUs (AMD EPYC).", "a search for a step's saddles with the learned potential PET-MAD (127 atoms): 1,858 s on 16 vCPUs (AMD EPYC)."]}